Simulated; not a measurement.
{"formula": "CaPt3Si2", "space_group": "C2/m", "property": "plasma frequency and Fermi velocity", "method": {"name": "r²SCAN", "program": "The DFT code and BoltzTraP2 26.3.1", "known_error": "In our tests on 28 metals, its plasma frequencies missed the measured ones by 13% in the median and were mostly too high, most of all in the magnets Fe and FeSn, at 1.7 and 2.6 times the measured."}, "notes": ["BoltzTraP2 interpolated the bands from 2181 irreducible k-points. The sums over the Fermi surface are at 300 K, without spin–orbit coupling. The plasma frequency is Drude's, unscreened. All electrons are taken to have one mean free path λ, which isn't calculated. Correlations that make electrons heavier are left out."], "structure": {"cell": {"a": 14.578, "b": 4.072, "c": 7.647, "beta": 113.18}, "sites": [["Ca", "4i", 0.16, 0, 0.0786], ["Pt", "4i", 0.0269, 0, 0.3337], ["Pt", "4i", 0.3222, 0, 0.5806], ["Pt", "4i", 0.3814, 0, 0.2682], ["Si", "4i", 0.1714, 0, 0.6367], ["Si", "4i", 0.4846, 0, 0.8372]], "relaxed_in": "r²SCAN", "starting_structure": "a calculated one from the Alexandria database"}, "values": {"plasma_frequency_eV": 3.85, "rms_fermi_velocity_1e5_m_per_s": 5.94, "resistivity_times_mean_free_path_1e-16_ohm_m2": 21.0, "lowest_plasma_frequency_eV": 2.6, "highest_plasma_frequency_eV": 4.72, "resistivity_times_mean_free_path_along_best_axis_1e-16_ohm_m2": 15.3, "resistivity_times_mean_free_path_along_worst_axis_1e-16_ohm_m2": 37.7}, "ground_state": {"method": "r²SCAN", "program": "dft", "energy_above_hull_meV_per_atom": 36, "magnetic_order": "none"}, "notes_on_the_results": {"notes": ["The plasma frequency is 4.72 eV along b, 3.93 at 9° from a and 2.60 at 9° from the normal to the ab plane, with a root mean square of 3.85. On their own k-mesh, these sums have 0.28 states per eV and atom at the Fermi level.", "The resistivity times λ is 15.3 × 10⁻¹⁶ Ω m² along b, 19.6 at 9° from a and 37.7 at 9° from the normal to the ab plane, with a harmonic mean of 21.0.", "The remaining notes are on the crystal's structure and ground state.", "Another structure of this formula, one built by analogy with a form of YPt₃Si₂, in space group C2/m too but with its atoms arranged differently, lies 36 meV per atom below the crystal."]}, "run_times": {"this_property": ["r²SCAN single point with band energies, 8 runs (12 atoms, 200 k-points): from 8 s (bands at 299 k-points) to 67 s (bands at 1,091 k-points) on 16 vCPUs, summing to 3.6 min.", "BoltzTraP2, band interpolation and Boltzmann transport, 4 runs (12 atoms, 5 bands): from 4 s (112 irreducible k-points) to 20 s (2,181 irreducible k-points) on 4 vCPUs (Intel Xeon), summing to 35 s.", "Together these used 60 vCPU-minutes."]}}